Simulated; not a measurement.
{"formula": "LaAgO2", "space_group": "P6_3/mmc", "property": "band gap under pressure", "method": {"name": "r²SCAN, from cells of slightly less and more volume with the shape and atoms relaxed, at 0 K", "program": "dft", "known_error": "In our tests of r²SCAN on nine mostly stiff crystals without moments, the gap's dE/d ln V was on average 1.0 eV from the measured one and its dE/dP 7 meV per GPa, though a soft crystal's error per GPa can be many times that."}, "notes": ["The remaining notes are on the crystal's structure and ground state.", "r²SCAN puts Cu's and Ag's filled d levels too high, so such a compound's gap is typically 0.8 to 1.5 eV too narrow, and can close."], "caution": "Some of these results are doubtful; see the notes after them.", "values": {"gap_slope_with_pressure_meV_per_GPa": null, "gap_slope_with_log_volume_eV": null, "least_direct_gap_slope_with_log_volume_eV": -3.91, "hydrostatic_bulk_modulus_GPa": 98.4}, "structure": {"cell": {"a": 3.82, "c": 12.306}, "sites": [["Ag", "2c", "1/3", "2/3", 0.25], ["La", "2a", 0, 0, 0], ["O", "4f", "1/3", "2/3", 0.0843]], "relaxed_in": "r²SCAN", "starting_structure": "a calculated one from the Materials Project"}, "ground_state": {"method": "r²SCAN", "program": "dft", "energy_above_hull_meV_per_atom": 23, "band_gap_eV": 3.31, "magnetic_order": "none"}, "notes_on_the_results": {"notes": ["With 2% less and more volume (steps of 0.02 in ln V), and the shape and atoms relaxed, the pressure changes by +2.05 and −1.88 GPa, which is a bulk modulus of 98.4 GPa. Each 1% of volume changes a by 0.38% and c by 0.24%.", "The r²SCAN gap changes by +53 meV when squeezed and by −67 meV when stretched. Those make no single slope, as the top of the valence bands moves to another k-point when squeezed. The squeezed side alone gives a dE/d ln V of −2.65 eV and the stretched side −3.37, and neither counts as a result.", "The least direct gap changes by +79 meV when squeezed and by −78 meV when stretched, so its dE/d ln V is −3.91 eV and its dE/dP is 39.8 meV per GPa."]}, "run_times": {"this_property": ["r²SCAN relaxation in a fixed cell, 5 runs (8 atoms, 300 k-points): from 9 s (1 step) to 14 s (2 steps) on 4 vCPUs (AMD EPYC), summing to 59 s.", "r²SCAN single point with band energies, 3 runs (8 atoms, 72 k-points): from 9 s (bands at 39 k-points) to 10 s (bands at 40 k-points) on 4 vCPUs (AMD EPYC), summing to 28 s.", "Together these used 5.8 vCPU-minutes."]}}